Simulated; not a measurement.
{"formula": "RhGeTe4", "space_group": "C2/m", "property": "Bader charges", "method": {"name": "r²SCAN+rVV10, with Bader's analysis of the density", "program": "our DFT code", "known_error": "In our tests on over 100 crystals, our DFT code's and VASP's mean charges of an element differed by 0.01 e in the median, and by about 0.3 e at most, in perchlorates, where our DFT code's match a calculation with all the electrons."}, "notes": ["Sites are numbered by element in the order of the structure's list, and are given only where an element's atoms differ by 0.05 e or more.", "A Bader charge is not an oxidation state: in a salt it's usually smaller, and in an alloy it also counts how the atoms share the space.", "Our own script averages the atoms' charges, and gives any maximum of the density on a bond between two like atoms of a non-metal or metalloid to those atoms.", "Electrons between the atoms, as in an electride, count as an atom's unless the density has a maximum there.", "The values leave out spin–orbit coupling."], "structure": {"cell": {"a": 13.031, "b": 4.027, "c": 6.912, "beta": 122.34}, "sites": [["Rh", "2a", 0, 0, 0], ["Ge", "2d", 0, 0.5, 0.5], ["Te", "4i", 0.1373, 0, 0.4536], ["Te", "4i", 0.3734, 0, 0.0258]], "relaxed_in": "r²SCAN+rVV10", "starting_structure": "a calculated one from the Alexandria database"}, "values": {"mean_charges_e": {"Rh": -0.17, "Ge": 0.36, "Te": -0.05}, "charges_of_unlike_sites_e": {"Te1": -0.08, "Te2": -0.01}, "mean_basin_volumes_Å3": {"Rh": 17.9, "Ge": 17.8, "Te": 29.4}}, "ground_state": {"method": "r²SCAN+rVV10", "program": "our DFT code", "energy_above_hull_meV_per_atom": 32, "magnetic_order": "none"}, "run_times": {"this_property": ["Our DFT code, r²SCAN+rVV10 single point with Bader charges (6 atoms, 576 k-points): 13 s on 16 vCPUs (AMD EPYC)."]}}